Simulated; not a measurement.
{"material": "amorphous Sc₀.₈Ta₀.₂O₁.₂₄N₀.₃₁ on Si₃Ge", "family": "amorphous insulators on silicon, germanium and other cubic channels", "design": {"channel": "Si3Ge", "host": "Sc", "guest": "Ta", "share": 0.2, "nitrogen": 0.2}, "what": "one periodic stack of amorphous Sc₀.₈Ta₀.₂O₁.₂₄N₀.₃₁ and Si₃Ge(001), with two interfaces", "formula": "Sc40Ta10Ge24N18O74Si64", "method": "A stack is periodic, with two abrupt interfaces on Si₃Ge(001), and has no native oxide, interlayer, hydrogen or fixed charge. The insulator has just enough extra anions to take the electrons of the faces' cut bonds. The channel is an unstrained, ordered cell of eight atoms, and not a random alloy. The insulator was melted and quenched between the faces by the learned potential PET-MAD, with every mass set to 25 u, under restraints that keep the channel whole, its back bonds free of anions, the anions apart and the film unpolarised. Then r²SCAN relaxed it for up to about eight steps at one k-point, with the channel's inner planes held, and lined up the two sides by the potentials at their atoms. The insulator's edges are medians over 6 cells of the glass alone, which PET-MAD quenched and r²SCAN relaxed. They are from PBE0 with 1/ε∞ of exact exchange, in one snapshot of PET-MAD's zero-point and 300 K vibrations. The channel's edges are HSE06's at r²SCAN's lattice, with the valence edge raised as spin–orbit coupling raises r²SCAN's. The code is our DFT code, but for the channel's lattice and spin–orbit shift and the glass's ε∞, which are VASP's.", "check_against_measurements": {"summary": "This method failed its check, against internal photoemission from one group on 12 channels and photoemission from seven groups on silicon. Between channels, a change in the insulator's conduction edge over the channel's valence edge was 0.68 eV off (root mean square), where 0.5 was allowed and predicting no change gives 0.70. A change of insulator was 0.69 eV off for electrons, against 0.64, and 0.87 for holes, against 0.92. Without silica, both were about twice as far off as predicting no change. Against internal photoemission, the conduction edges of insulators other than silica lay 0.5 eV too low on silicon, on average, and 0.5 eV too high on germanium. Barriers for holes were 0.7 eV too high on average, and Al₂O₃'s and HfO₂'s on silicon 0.9 to 2.3 eV too high. Nine of the alloy channels weren't compared, SiGe among them. The channel's gap, which the barrier for electrons subtracts, is unchecked, as are the density, the permittivity and the bonds.", "properties": {}}, "caveats": ["The potential feels no long-range field, and it sets where the ions near the interface end up, and so the interface's dipole. Melting eight pairs again in r²SCAN moved their mean barriers by up to 0.7 eV, and the standard errors leave that out.", "A stack has a gap if r²SCAN gives it over 0.3 eV at its one k-point. The others are averaged in, and the mean is unsound if they are the majority.", "By our own rule, a cell is partly crystallised if its cations' strongest Bragg peak is over half a perfect crystal's. Glassy ones have 0.15 to 0.4 of it, and some lie between.", "The hybrid's gaps of these glasses can miss those of real films by about 2 eV either way. Silica's is 9.9 eV against a measured 8.9 (Afanas'ev and Stesmans, 2000)."], "against_photoemission": "This very pair wasn't compared. In the check's Sc₂O₃ on Si, the insulator's conduction edge over the channel's valence edge is 0.33 eV below one group's measured value, and the barrier for holes is 0.51 eV above what follows from that group's gap of the insulator. Nitrogen moves the valence edge, and this design may miss by another amount.", "this_stack": {"electron_barrier_ev": 0.566, "hole_barrier_ev": 3.143, "r2scan_gap_at_one_k_point_ev": 0.698}, "mean_of_all_stacks": {"electron_barrier_ev": 1.305, "hole_barrier_ev": 2.404, "percent_with_a_gap": 70.0}, "partly_crystallised": false, "strongest_bragg_peak_of_the_cations": 0.227, "mean_atom_of_the_channel_faces": {"bonds_to_insulator_anions": 2.0, "bonds_to_insulator_cations": 0.188, "bonds_along_the_face": 0.0, "share_with_under_four_bonds": 0.0}, "largest_force_left_ev_angstrom": 0.21, "quench_ps": 14.1, "structure_from_learned_potential": {"lattice_angstrom": [[10.99, 0.0, 0.0], [0.0, 10.99, 0.0], [0.0, 0.0, 31.285]], "sites_fractional": [["Si", 0.0226, 0.0257, 0.4353], ["Si", 0.235, 0.2371, 0.4432], ["Si", 0.0205, 0.5523, 0.4446], ["Si", 0.2271, 0.7387, 0.4397], ["Si", 0.5244, 0.0204, 0.4487], ["Si", 0.7291, 0.2273, 0.4407], ["Si", 0.5153, 0.533, 0.4418], ["Si", 0.7235, 0.7337, 0.4418], ["Ge", 0.1193, 0.3856, 0.4024], ["Si", 0.3823, 0.1284, 0.4012], ["Ge", 0.1225, 0.8744, 0.3939], ["Si", 0.3738, 0.6336, 0.3965], ["Ge", 0.6192, 0.3771, 0.3999], ["Si", 0.8741, 0.1312, 0.3953], ["Ge", 0.6158, 0.8763, 0.3989], ["Si", 0.8729, 0.6347, 0.3974], ["Si", 0.0014, 0.2562, 0.353], ["Ge", 0.2567, 0.0045, 0.3529], ["Si", 0.9957, 0.7509, 0.3508], ["Ge", 0.2517, 0.5002, 0.3533], ["Si", 0.4987, 0.2516, 0.3533], ["Ge", 0.7501, 0.9979, 0.3526], ["Si", 0.4975, 0.7527, 0.3517], ["Ge", 0.7519, 0.4992, 0.3535], ["Si", 0.1236, 0.1264, 0.3074], ["Si", 0.3764, 0.3736, 0.3074], ["Si", 0.1236, 0.6264, 0.3074], ["Si", 0.3764, 0.8736, 0.3074], ["Si", 0.6236, 0.1264, 0.3074], ["Si", 0.8764, 0.3736, 0.3074], ["Si", 0.6236, 0.6264, 0.3074], ["Si", 0.8764, 0.8736, 0.3074], ["Si", 0.9986, 0.0014, 0.2644], ["Si", 0.2514, 0.2486, 0.2644], ["Si", 0.9986, 0.5014, 0.2644], ["Si", 0.2514, 0.7486, 0.2644], ["Si", 0.4986, 0.0014, 0.2644], ["Si", 0.7514, 0.2486, 0.2644], ["Si", 0.4986, 0.5014, 0.2644], ["Si", 0.7514, 0.7486, 0.2644], ["Ge", 0.1236, 0.3736, 0.2205], ["Si", 0.3764, 0.1264, 0.2205], ["Ge", 0.1236, 0.8736, 0.2205], ["Si", 0.3764, 0.6264, 0.2205], ["Ge", 0.6236, 0.3736, 0.2205], ["Si", 0.8764, 0.1264, 0.2205], ["Ge", 0.6236, 0.8736, 0.2205], ["Si", 0.8764, 0.6264, 0.2205], ["Si", 0.9986, 0.2486, 0.1756], ["Ge", 0.2514, 0.0014, 0.1756], ["Si", 0.9986, 0.7486, 0.1756], ["Ge", 0.2514, 0.5014, 0.1756], ["Si", 0.4986, 0.2486, 0.1756], ["Ge", 0.7514, 0.0014, 0.1756], ["Si", 0.4986, 0.7486, 0.1756], ["Ge", 0.7514, 0.5014, 0.1756], ["Si", 0.1236, 0.1264, 0.1317], ["Si", 0.3764, 0.3736, 0.1317], ["Si", 0.1236, 0.6264, 0.1317], ["Si", 0.3764, 0.8736, 0.1317], ["Si", 0.6236, 0.1264, 0.1317], ["Si", 0.8764, 0.3736, 0.1317], ["Si", 0.6236, 0.6264, 0.1317], ["Si", 0.8764, 0.8736, 0.1317], ["Si", 0.0035, 0.0005, 0.0879], ["Si", 0.256, 0.2421, 0.0869], ["Si", 0.9947, 0.5035, 0.0905], ["Si", 0.2577, 0.7468, 0.0886], ["Si", 0.5, 0.0024, 0.0862], ["Si", 0.748, 0.2506, 0.0904], ["Si", 0.5009, 0.498, 0.0876], ["Si", 0.7494, 0.7514, 0.0888], ["Ge", 0.1199, 0.3724, 0.0504], ["Si", 0.3788, 0.1206, 0.0375], ["Ge", 0.1324, 0.872, 0.0446], ["Si", 0.3901, 0.6313, 0.0432], ["Ge", 0.6117, 0.3548, 0.0436], ["Si", 0.8825, 0.1393, 0.0487], ["Ge", 0.6349, 0.8794, 0.0428], ["Si", 0.8703, 0.6262, 0.0458], ["Si", 0.9699, 0.2868, 0.0034], ["Ge", 0.2608, 0.9808, 0.9894], ["Si", 0.0348, 0.7103, 0.0081], ["Ge", 0.2444, 0.5033, 0.0073], ["Si", 0.5361, 0.2029, 0.991], ["Ge", 0.7701, 0.0217, 0.0001], ["Si", 0.491, 0.7805, 0.9976], ["Ge", 0.7525, 0.4774, 0.0043], ["Ta", 0.5197, 0.5963, 0.59], ["Sc", 0.1292, 0.3659, 0.931], ["O", 0.2707, 0.7445, 0.903], ["O", 0.2559, 0.267, 0.7029], ["Sc", 0.2611, 0.9265, 0.8759], ["Sc", 0.3452, 0.408, 0.5263], ["O", 0.9913, 0.3545, 0.7195], ["O", 0.2026, 0.4971, 0.5525], ["O", 0.1902, 0.777, 0.5634], ["Sc", 0.5206, 0.5406, 0.7009], ["O", 0.9592, 0.3473, 0.9014], ["O", 0.1376, 0.7759, 0.6469], ["O", 0.3349, 0.0501, 0.6823], ["O", 0.6859, 0.5672, 0.7345], ["O", 0.6538, 0.8742, 0.7887], ["O", 0.4333, 0.7187, 0.561], ["Sc", 0.114, 0.6752, 0.924], ["Sc", 0.8873, 0.9867, 0.7091], ["Ta", 0.6888, 0.7404, 0.7521], ["O", 0.0084, 0.2683, 0.5423], ["O", 0.9788, 0.2695, 0.6272], ["O", 0.7526, 0.1665, 0.6314], ["O", 0.7653, 0.1632, 0.7219], ["Sc", 0.4139, 0.4031, 0.7982], ["Sc", 0.733, 0.0718, 0.9128], ["O", 0.9518, 0.7811, 0.5569], ["Sc", 0.1831, 0.9184, 0.6869], ["Ta", 0.3801, 0.6735, 0.8631], ["O", 0.2235, 0.3566, 0.7923], ["O", 0.96, 0.513, 0.5767], ["O", 0.5669, 0.7346, 0.9569], ["O", 0.5928, 0.3935, 0.7921], ["O", 0.4238, 0.3354, 0.8645], ["Sc", 0.5519, 0.3962, 0.9056], ["Sc", 0.7831, 0.7805, 0.6479], ["O", 0.1104, 0.0074, 0.8458], ["O", 0.805, 0.2958, 0.7884], ["O", 0.0442, 0.8924, 0.7281], ["N", 0.1623, 0.4682, 0.6531], ["O", 0.7643, 0.3693, 0.5748], ["O", 0.5199, 0.5847, 0.8819], ["Sc", 0.3, 0.7383, 0.6132], ["Sc", 0.1644, 0.4189, 0.7227], ["Ta", 0.8137, 0.5132, 0.6126], ["Sc", 0.8856, 0.8372, 0.9197], ["O", 0.5024, 0.3762, 0.6679], ["O", 0.899, 0.911, 0.6439], ["O", 0.7959, 0.812, 0.7135], ["O", 0.2928, 0.823, 0.4746], ["Sc", 0.0532, 0.8859, 0.5976], ["O", 0.9868, 0.9912, 0.4847], ["O", 0.1849, 0.242, 0.8881], ["Sc", 0.8565, 0.2694, 0.6788], ["Sc", 0.6501, 0.7152, 0.9033], ["O", 0.3598, 0.0722, 0.8522], ["O", 0.1399, 0.5131, 0.8906], ["O", 0.1392, 0.6014, 0.7299], ["Sc", 0.8779, 0.3878, 0.5214], ["Ta", 0.6515, 0.0403, 0.6106], ["O", 0.0563, 0.22, 0.9668], ["O", 0.4829, 0.9707, 0.4948], ["N", 0.4733, 0.4268, 0.5799], ["Sc", 0.7486, 0.4744, 0.7895], ["O", 0.6292, 0.908, 0.6495], ["N", 0.1259, 0.649, 0.4662], ["O", 0.6448, 0.0952, 0.8194], ["O", 0.2608, 0.0298, 0.5495], ["N", 0.1264, 0.6028, 0.9851], ["Sc", 0.8907, 0.1697, 0.5809], ["Sc", 0.3449, 0.4092, 0.6363], ["O", 0.7128, 0.3111, 0.8962], ["O", 0.9125, 0.0345, 0.7772], ["O", 0.1306, 0.1263, 0.4528], ["O", 0.9909, 0.1284, 0.6977], ["Sc", 0.9514, 0.2119, 0.7608], ["O", 0.5435, 0.7441, 0.7199], ["O", 0.2438, 0.2594, 0.6088], ["Sc", 0.8657, 0.9056, 0.5229], ["N", 0.879, 0.393, 0.9783], ["O", 0.9946, 0.0339, 0.5638], ["N", 0.4282, 0.821, 0.8415], ["O", 0.4644, 0.0057, 0.7477], ["O", 0.7792, 0.8023, 0.4829], ["O", 0.924, 0.8263, 0.81], ["O", 0.7499, 0.4087, 0.6562], ["Sc", 0.5017, 0.9763, 0.8107], ["N", 0.8238, 0.4797, 0.851], ["O", 0.7545, 0.6632, 0.8057], ["Ta", 0.0646, 0.9194, 0.79], ["Sc", 0.279, 0.6817, 0.7572], ["Sc", 0.3258, 0.0733, 0.6083], ["Sc", 0.4587, 0.8955, 0.6896], ["Sc", 0.0713, 0.6215, 0.6715], ["N", 0.7265, 0.8871, 0.8858], ["O", 0.0262, 0.2601, 0.8176], ["O", 0.6254, 0.6269, 0.4573], ["N", 0.2967, 0.5764, 0.8202], ["O", 0.0137, 0.7624, 0.8789], ["N", 0.2157, 0.0162, 0.9333], ["N", 0.1947, 0.0743, 0.7659], ["O", 0.4435, 0.4831, 0.4833], ["Ta", 0.3325, 0.1335, 0.7366], ["Sc", 0.6016, 0.3136, 0.6169], ["O", 0.7484, 0.0192, 0.5611], ["N", 0.6462, 0.1086, 0.9733], ["N", 0.8337, 0.6431, 0.9084], ["O", 0.9534, 0.5213, 0.4906], ["O", 0.8931, 0.625, 0.6534], ["Ta", 0.8234, 0.4596, 0.9142], ["Sc", 0.1001, 0.3925, 0.5923], ["O", 0.2798, 0.4121, 0.9613], ["O", 0.6734, 0.4939, 0.9499], ["N", 0.4309, 0.6083, 0.6415], ["O", 0.386, 0.5197, 0.7417], ["Sc", 0.0336, 0.0964, 0.9195], ["Sc", 0.1253, 0.1981, 0.6595], ["Sc", 0.6418, 0.215, 0.7714], ["O", 0.4393, 0.2333, 0.7704], ["O", 0.3827, 0.87, 0.982], ["Sc", 0.1835, 0.1739, 0.8241], ["O", 0.8742, 0.1007, 0.8706], ["N", 0.0198, 0.5677, 0.8107], ["O", 0.6343, 0.1207, 0.4564], ["O", 0.7938, 0.2824, 0.4828], ["Sc", 0.3563, 0.877, 0.5265], ["O", 0.2611, 0.2665, 0.4944], ["O", 0.1876, 0.8077, 0.7966], ["Sc", 0.1178, 0.115, 0.5213], ["Sc", 0.0787, 0.645, 0.5333], ["Ta", 0.1503, 0.4802, 0.8308], ["O", 0.3106, 0.8106, 0.7123], ["Sc", 0.3571, 0.196, 0.9004], ["O", 0.4805, 0.2621, 0.9459], ["Sc", 0.8657, 0.2779, 0.8506], ["Ta", 0.9003, 0.6565, 0.8439], ["N", 0.5146, 0.1374, 0.605], ["N", 0.8747, 0.0117, 0.9509], ["Sc", 0.7885, 0.9642, 0.8263], ["N", 0.6936, 0.6348, 0.6032], ["O", 0.3745, 0.8945, 0.6262], ["O", 0.0013, 0.7815, 0.9638], ["O", 0.1475, 0.0289, 0.6347]]}, "structure_after_r2scan": {"lattice_angstrom": [[10.99, 0.0, 0.0], [0.0, 10.99, 0.0], [0.0, 0.0, 31.285]], "sites_fractional": [["Si", 0.0195, 0.0231, 0.4341], ["Si", 0.2326, 0.2327, 0.4419], ["Si", 0.0207, 0.5451, 0.4424], ["Si", 0.2265, 0.7352, 0.4385], ["Si", 0.5214, 0.0182, 0.4472], ["Si", 0.7282, 0.2231, 0.4392], ["Si", 0.5151, 0.5288, 0.4399], ["Si", 0.7234, 0.7293, 0.4396], ["Ge", 0.1187, 0.3813, 0.4016], ["Si", 0.3808, 0.1267, 0.4009], ["Ge", 0.1208, 0.8722, 0.3937], ["Si", 0.3739, 0.6318, 0.3962], ["Ge", 0.6188, 0.3737, 0.3991], ["Si", 0.8728, 0.1288, 0.3944], ["Ge", 0.6142, 0.874, 0.3985], ["Si", 0.8737, 0.6317, 0.3967], ["Si", 0.0003, 0.2541, 0.3522], ["Ge", 0.2553, 0.0035, 0.3524], ["Si", 0.9948, 0.7494, 0.3501], ["Ge", 0.251, 0.4995, 0.3527], ["Si", 0.4973, 0.2494, 0.3526], ["Ge", 0.7483, 0.9961, 0.3519], ["Si", 0.4965, 0.7512, 0.351], ["Ge", 0.7512, 0.4983, 0.3527], ["Si", 0.1236, 0.1264, 0.3074], ["Si", 0.3764, 0.3736, 0.3074], ["Si", 0.1236, 0.6264, 0.3074], ["Si", 0.3764, 0.8736, 0.3074], ["Si", 0.6236, 0.1264, 0.3074], ["Si", 0.8764, 0.3736, 0.3074], ["Si", 0.6236, 0.6264, 0.3074], ["Si", 0.8764, 0.8736, 0.3074], ["Si", 0.9986, 0.0014, 0.2644], ["Si", 0.2514, 0.2486, 0.2644], ["Si", 0.9986, 0.5014, 0.2644], ["Si", 0.2514, 0.7486, 0.2644], ["Si", 0.4986, 0.0014, 0.2644], ["Si", 0.7514, 0.2486, 0.2644], ["Si", 0.4986, 0.5014, 0.2644], ["Si", 0.7514, 0.7486, 0.2644], ["Ge", 0.1236, 0.3736, 0.2205], ["Si", 0.3764, 0.1264, 0.2205], ["Ge", 0.1236, 0.8736, 0.2205], ["Si", 0.3764, 0.6264, 0.2205], ["Ge", 0.6236, 0.3736, 0.2205], ["Si", 0.8764, 0.1264, 0.2205], ["Ge", 0.6236, 0.8736, 0.2205], ["Si", 0.8764, 0.6264, 0.2205], ["Si", 0.9986, 0.2486, 0.1756], ["Ge", 0.2514, 0.0014, 0.1756], ["Si", 0.9986, 0.7486, 0.1756], ["Ge", 0.2514, 0.5014, 0.1756], ["Si", 0.4986, 0.2486, 0.1756], ["Ge", 0.7514, 0.0014, 0.1756], ["Si", 0.4986, 0.7486, 0.1756], ["Ge", 0.7514, 0.5014, 0.1756], ["Si", 0.1236, 0.1264, 0.1317], ["Si", 0.3764, 0.3736, 0.1317], ["Si", 0.1236, 0.6264, 0.1317], ["Si", 0.3764, 0.8736, 0.1317], ["Si", 0.6236, 0.1264, 0.1317], ["Si", 0.8764, 0.3736, 0.1317], ["Si", 0.6236, 0.6264, 0.1317], ["Si", 0.8764, 0.8736, 0.1317], ["Si", 0.0043, 0.9988, 0.087], ["Si", 0.2543, 0.243, 0.0866], ["Si", 0.997, 0.499, 0.09], ["Si", 0.2583, 0.7473, 0.0871], ["Si", 0.5011, 0.0009, 0.0859], ["Si", 0.7488, 0.25, 0.09], ["Si", 0.5003, 0.4994, 0.0865], ["Si", 0.7499, 0.7499, 0.0884], ["Ge", 0.1203, 0.3697, 0.0467], ["Si", 0.3777, 0.1218, 0.0377], ["Ge", 0.1272, 0.8651, 0.0416], ["Si", 0.3915, 0.633, 0.04], ["Ge", 0.6107, 0.3539, 0.0426], ["Si", 0.8829, 0.1388, 0.0473], ["Ge", 0.6338, 0.8759, 0.0413], ["Si", 0.8692, 0.6204, 0.046], ["Si", 0.9666, 0.2848, 0.9997], ["Ge", 0.2597, 0.9835, 0.9903], ["Si", 0.0299, 0.6975, 0.0057], ["Ge", 0.2479, 0.5015, 0.0045], ["Si", 0.532, 0.2044, 0.991], ["Ge", 0.7627, 0.0239, 0.0006], ["Si", 0.4903, 0.7849, 0.9935], ["Ge", 0.7557, 0.4719, 0.0039], ["Ta", 0.5159, 0.5845, 0.5909], ["Sc", 0.1175, 0.3928, 0.9359], ["O", 0.2573, 0.7591, 0.901], ["O", 0.2555, 0.2538, 0.7011], ["Sc", 0.2601, 0.9367, 0.8807], ["Sc", 0.3456, 0.4019, 0.5248], ["O", 0.9961, 0.3411, 0.7178], ["O", 0.2006, 0.4884, 0.5505], ["O", 0.1879, 0.7656, 0.5627], ["Sc", 0.5175, 0.5204, 0.703], ["O", 0.9728, 0.4002, 0.8916], ["O", 0.1271, 0.7625, 0.6453], ["O", 0.3285, 0.0331, 0.6833], ["O", 0.69, 0.568, 0.7298], ["O", 0.655, 0.8762, 0.7869], ["O", 0.4273, 0.7037, 0.561], ["Sc", 0.1052, 0.6837, 0.9205], ["Sc", 0.8815, 0.9785, 0.7104], ["Ta", 0.6796, 0.7378, 0.7507], ["O", 0.0073, 0.2584, 0.5414], ["O", 0.9766, 0.2624, 0.6263], ["O", 0.7513, 0.1534, 0.6313], ["O", 0.7593, 0.1542, 0.7211], ["Sc", 0.4042, 0.3966, 0.7977], ["Sc", 0.7277, 0.0891, 0.9125], ["O", 0.9507, 0.7729, 0.5541], ["Sc", 0.1725, 0.9038, 0.6853], ["Ta", 0.3584, 0.6595, 0.8639], ["O", 0.2208, 0.3466, 0.791], ["O", 0.9576, 0.5019, 0.5751], ["O", 0.5654, 0.7495, 0.9508], ["O", 0.5808, 0.3965, 0.777], ["O", 0.4354, 0.3332, 0.862], ["Sc", 0.5562, 0.3949, 0.9054], ["Sc", 0.7791, 0.7675, 0.6468], ["O", 0.1075, 0.0049, 0.8471], ["O", 0.8012, 0.2944, 0.7875], ["O", 0.0377, 0.8841, 0.7287], ["N", 0.1645, 0.4635, 0.6514], ["O", 0.7663, 0.3521, 0.574], ["O", 0.4942, 0.5767, 0.8862], ["Sc", 0.2927, 0.7212, 0.6133], ["Sc", 0.1734, 0.4099, 0.7244], ["Ta", 0.8124, 0.4996, 0.6118], ["Sc", 0.857, 0.8296, 0.9223], ["O", 0.5035, 0.3596, 0.6688], ["O", 0.894, 0.8981, 0.6421], ["O", 0.7845, 0.8089, 0.7113], ["O", 0.287, 0.8192, 0.4748], ["Sc", 0.0496, 0.8743, 0.5955], ["O", 0.983, 0.9879, 0.4835], ["O", 0.1871, 0.2869, 0.88], ["Sc", 0.8542, 0.2582, 0.6781], ["Sc", 0.6102, 0.7443, 0.8909], ["O", 0.3507, 0.081, 0.8544], ["O", 0.1716, 0.5303, 0.8914], ["O", 0.1258, 0.5878, 0.7314], ["Sc", 0.8791, 0.3807, 0.5204], ["Ta", 0.6497, 0.0261, 0.6109], ["O", 0.0408, 0.2252, 0.9582], ["O", 0.4792, 0.9657, 0.4932], ["N", 0.4697, 0.4149, 0.5806], ["Sc", 0.7394, 0.4714, 0.7863], ["O", 0.6214, 0.8896, 0.6477], ["N", 0.1263, 0.6416, 0.4638], ["O", 0.6399, 0.0953, 0.816], ["O", 0.2553, 0.0193, 0.5493], ["N", 0.1213, 0.5913, 0.9793], ["Sc", 0.885, 0.1635, 0.5802], ["Sc", 0.3437, 0.3946, 0.6379], ["O", 0.7203, 0.2949, 0.8989], ["O", 0.914, 0.0348, 0.777], ["O", 0.1283, 0.1221, 0.4515], ["O", 0.9846, 0.1173, 0.6962], ["Sc", 0.9528, 0.2107, 0.7613], ["O", 0.5258, 0.7332, 0.7252], ["O", 0.2408, 0.2483, 0.6089], ["Sc", 0.8612, 0.8995, 0.5217], ["N", 0.8811, 0.3949, 0.9742], ["O", 0.9895, 0.0259, 0.563], ["N", 0.444, 0.8006, 0.8457], ["O", 0.4466, 0.9856, 0.7502], ["O", 0.7765, 0.798, 0.4812], ["O", 0.9185, 0.8245, 0.8082], ["O", 0.7475, 0.3952, 0.6552], ["Sc", 0.5034, 0.9651, 0.8119], ["N", 0.7793, 0.4716, 0.8512], ["O", 0.7441, 0.66, 0.803], ["Ta", 0.0654, 0.9166, 0.7902], ["Sc", 0.2679, 0.6648, 0.7577], ["Sc", 0.3202, 0.0611, 0.6081], ["Sc", 0.4453, 0.8776, 0.6896], ["Sc", 0.065, 0.6081, 0.6722], ["N", 0.7133, 0.9041, 0.882], ["O", 0.0263, 0.2729, 0.8179], ["O", 0.626, 0.6219, 0.4548], ["N", 0.2883, 0.5584, 0.8187], ["O", 0.9897, 0.7709, 0.8799], ["N", 0.2098, 0.0278, 0.9347], ["N", 0.1836, 0.0694, 0.7668], ["O", 0.4452, 0.478, 0.4821], ["Ta", 0.3263, 0.1196, 0.7372], ["Sc", 0.5989, 0.3002, 0.6165], ["O", 0.7427, 0.0085, 0.5606], ["N", 0.641, 0.1095, 0.9729], ["N", 0.8018, 0.6514, 0.9013], ["O", 0.9553, 0.5127, 0.4887], ["O", 0.8888, 0.6112, 0.6526], ["Ta", 0.8129, 0.4731, 0.9117], ["Sc", 0.1013, 0.3847, 0.5911], ["O", 0.2825, 0.4014, 0.9594], ["O", 0.6697, 0.4883, 0.9505], ["N", 0.4316, 0.5951, 0.6432], ["O", 0.3635, 0.5012, 0.7366], ["Sc", 0.0172, 0.0811, 0.9203], ["Sc", 0.1196, 0.1889, 0.6593], ["Sc", 0.6364, 0.2128, 0.7678], ["O", 0.4343, 0.22, 0.7692], ["O", 0.3816, 0.8756, 0.9781], ["Sc", 0.1832, 0.1697, 0.8251], ["O", 0.8762, 0.1106, 0.8709], ["N", 0.0055, 0.5531, 0.8202], ["O", 0.6323, 0.1176, 0.4551], ["O", 0.7934, 0.2779, 0.4814], ["Sc", 0.3556, 0.8684, 0.5262], ["O", 0.2607, 0.2621, 0.4929], ["O", 0.1855, 0.8021, 0.7962], ["Sc", 0.1125, 0.1054, 0.5207], ["Sc", 0.0787, 0.636, 0.5306], ["Ta", 0.1315, 0.4487, 0.8379], ["O", 0.2973, 0.7908, 0.7094], ["Sc", 0.3459, 0.2171, 0.9014], ["O", 0.4805, 0.2629, 0.9447], ["Sc", 0.8617, 0.2883, 0.8504], ["Ta", 0.8864, 0.6644, 0.8422], ["N", 0.5127, 0.1236, 0.6056], ["N", 0.865, 0.0082, 0.9506], ["Sc", 0.7856, 0.9739, 0.8253], ["N", 0.6914, 0.6182, 0.6013], ["O", 0.3636, 0.88, 0.6257], ["O", 0.9825, 0.7678, 0.9626], ["O", 0.1428, 0.0192, 0.6342]]}, "definitions": "The barrier for holes is the channel's valence edge less the insulator's, and that for electrons is the insulator's conduction edge less the channel's. By our own rule, the glass's valence edge passes over one filled level for every 20 anions, which in oxides usually puts it 0.2 to 0.7 eV under the highest, and with nitrogen can put it further. Its conduction edge passes over up to as many empty levels that are spread over fewer than ten atoms.", "run_times": ["r²SCAN and HSE06 on the channel's crystal in our DFT code (8 atoms): 120 s on 16 vCPUs (Intel Xeon).", "melt, quench and vibrations of the glass with PET-MAD, 6 runs (102 atoms): 1,749 to 1,848 s each on 4 vCPUs (AMD EPYC).", "r²SCAN relaxation of the glass in our DFT code, 6 runs (102 atoms): 150 to 607 s each on 16 vCPUs (AMD EPYC).", "levels of the glass in our DFT code, once with HSE06 and twice with dielectric-dependent PBE0, 6 runs (102 atoms): 208 to 422 s each on 16 vCPUs (AMD EPYC, Intel Xeon).", "melt and quench of the insulator on the channel with PET-MAD, 10 runs (230 atoms): 471 to 2,065 s each on 16 vCPUs (AMD EPYC, Intel Xeon).", "r²SCAN relaxation of the stack in our DFT code, 10 runs (230 atoms): 174 to 432 s each on 16 vCPUs (AMD EPYC, Intel Xeon)."]}